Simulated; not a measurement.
{"step": "Si–H + H on an anion → bare Si + H₂, in a cell of charge +1", "site": "a dangling bond on Si, backed by two Si and one Ge", "place": "0.8 Å into the Si₀.₇₅Ge₀.₂₅ from interface 2, strained Si₀.₇₅Ge₀.₂₅(110) under SiO₂", "stack": "SiO₂ on strained Si₀.₇₅Ge₀.₂₅(110)", "series": ["H that takes the H off one passivated site (at H125, a dangling bond on Si, backed by two Si and one Ge) in a stack of SiO₂ on strained Si₀.₇₅Ge₀.₂₅(110), by that H", "the step X–H + H on an anion → bare X + H₂, in a cell of charge +1 (X is the site's own atom), at the dangling bonds in a stack of SiO₂ on strained Si₀.₇₅Ge₀.₂₅(110)"], "model": "The clean cell has 231 atoms and is 10.9 × 11.5 Å in the plane. It repeats 19 Å of Si₀.₇₅Ge₀.₂₅ and 12 Å of amorphous SiO₂, with no vacuum. In the plane the Si₀.₇₅Ge₀.₂₅ has r²SCAN's lattice constant of Si (a = 5.444 Å). The alloy has its share of Ge in each plane, at random, but its atoms that bond to the film's anions are all Si, and so are those that bear H. Its band edges are those of a 16-atom cell, which in r²SCAN lay within 0.06 eV (about 10% of the gap) of the mean of six random 64-atom ones. The film is one small, fully bonded network of about 2.3 g/cm³, which stands in for the glass. The channel's atoms with one, two and three bonds to O number 10, 1 and 0 at interface 1, and 10, 0 and 0 at interface 2. The cell has the bonds of a model of SiO₂ on Si(110). That is one of 48 networks that were annealed by switching bonds under a model of springs, with six H atoms on chosen sorts of site. The learned potential PET-MAD relaxed the lowest, and r²SCAN chose among eight for a low energy, a clean gap, a small field in the channel and a usual density. The cell was aged until 47 anneals and pushes with PET-MAD proposed nothing that r²SCAN put 0.01 eV lower. r²SCAN then relaxed its atoms and its period. A real interface has many local structures, and this is only one.", "method": "Plane-wave PAW DFT in our DFT code, with waves that fade out about a cutoff of 510 eV and end at 561, the one k-point (¼, ¼, ¼) and 0.01 eV of Gaussian smearing. A model of springs sketched routes for this step, with its possible partners and the sides from which they meet. A learned potential followed those, and proposed 4 routes. The meta-GGA r²SCAN took a single point at each one's top, and relaxed the ends of each, with all atoms free in a fixed lattice. It ran a climbing-image nudged elastic band of five inner images on 4 of them, and the one with about the lowest top is given, with a preference for the named bonds and for low ends. The screened hybrid HSE06 then relaxed that route's ends and band again. The values in the double range-separated hybrid HISS are single points on HSE06's structures. A charge's periodic images are removed by this study's own solution of Komsa and Pasquarello's model for layered dielectrics. A band edge is the bulk's in the same functional, lined up by the potential in its layer. Every functional's start, top and end were solved with a search for lower electronic states. This is one step at one site of one model, and another mechanism can be lower. The energies have no vibrations, tunnelling or temperature.", "known_errors": "Against 10 measured activation energies of H₂'s reaction with dangling bonds and of the H's loss, with zero-point terms, HSE06 was 0.35 eV off on average (16% of their size). That missed our marks, but beat predicting no change between like cases. The others' mean misses were: HISS 0.36 eV (17%), r²SCAN 0.39 eV (18%). At the Si and Ge of a channel, its barriers counted from H₂ in the gas were on average 0.33 eV too low (21%), and its energies to free an H atom 0.48 eV too high (18%). Some of the measured barriers count from H₂ dissolved in the oxide, which could move that first error by 0.1 eV (6%) either way. Those are all in Si, SiGe, SiC or SiO₂, and no other material's, passivant's or step's energy was checked. In 162 cases drawn at random, a wider search from another seed found a top over 0.1 eV lower in r²SCAN for 11, by up to 1.05 eV (65% of its barrier). In 124 cases, VASP's r²SCAN barrier on the same structures differed by 0.01 eV on average (0.9%). A site alone was relaxed once from the clean stack's structure, with no search for lower forms. ", "notes": ["In HSE06 and r²SCAN the end's H₂ is stretched, so it is bound to the site and not free.", "In r²SCAN another route's start, with the reactants placed otherwise, lies 0.07 eV under this one's, so the barrier from there is that much higher."], "conventions": "The reaction energy is the end's less the start's. Each is this route's own local minimum, with the reactants or the products side by side, and their lowest form can lie well under it. Atoms keep their numbers in the clean stack, but for added ones and the site's own H, which follow those, and z runs across the layers. Each near atom is given in one periodic image, so a bond may cross the cell's edge. An IAO charge is an atom's charge in our DFT code's intrinsic atomic orbitals. This thin cell's gap is wider than the bulk's, so it can hold a carrier on atoms that it would leave in a thick layer.", "bonds_in_HSE06": {"broken": ["Si2–H232", "O174–H233"], "formed": ["Si2–H233", "H232–H233"]}, "barrier_eV": {"HSE06": 0.54, "HISS": 0.65, "r²SCAN": 0.43}, "reverse_barrier_eV": {"HSE06": 0.21, "HISS": 0.27, "r²SCAN": 0.17}, "reaction_energy_eV": {"HSE06": 0.34, "HISS": 0.38, "r²SCAN": 0.26}, "eV over the neutral dangling bond alone, H₂ in the gas and a hole at the valence edge of Si₀.₇₅Ge₀.₂₅": {"start": {"HSE06": -0.22, "HISS": -0.42, "r²SCAN": 0.13}, "top": {"HSE06": 0.32, "HISS": 0.23, "r²SCAN": 0.56}, "end": {"HSE06": 0.12, "HISS": -0.04, "r²SCAN": 0.39}}, "agreement_of_the_functionals": {"spread_of_the_barrier": "0.22 eV, or 41% of HSE06's barrier", "all_give_the_reaction_energy_one_sign": true}, "paths": {"HSE06": {"distance_along_it_angstrom": [0.0, 0.36, 0.69, 1.05, 1.52, 1.96, 2.36], "uncorrected_energy_eV": [0.0, 0.02, 0.17, 0.55, 0.42, 0.38, 0.35], "lengths_angstrom": {"Si2–H232": [1.5, 1.5, 1.53, 1.67, 1.82, 1.9, 1.9], "Si2–H233": [2.81, 2.63, 2.38, 2.15, 1.94, 1.88, 1.82], "O174–H233": [0.98, 0.99, 1.04, 1.45, 1.94, 2.21, 2.47], "H232–H233": [1.6, 1.5, 1.25, 0.89, 0.79, 0.79, 0.8]}}, "r²SCAN": {"distance_along_it_angstrom": [0.0, 0.34, 0.62, 0.97, 1.39, 1.86, 2.27], "uncorrected_energy_eV": [0.0, 0.02, 0.15, 0.44, 0.35, 0.3, 0.28], "lengths_angstrom": {"Si2–H232": [1.5, 1.51, 1.54, 1.68, 1.82, 1.89, 1.93], "Si2–H233": [2.77, 2.59, 2.38, 2.18, 2.0, 1.87, 1.83], "O174–H233": [0.99, 1.0, 1.07, 1.46, 1.89, 2.21, 2.45], "H232–H233": [1.56, 1.45, 1.22, 0.88, 0.79, 0.79, 0.79]}}}, "hydrogen's_vibrations_in_r²SCAN": {"moving_atoms_with_all_others_held": ["H232", "H233"], "harmonic_modes_per_cm": {"start": [489, 674, 781, 1190, 2039, 3143], "top": ["453i", 549, 795, 1064, 1467, 2303], "end": [363, 481, 565, 657, 955, 3574]}, "zero_point_energy_to_add_eV": {"barrier": {"H": -0.133, "D": -0.094}, "reverse_barrier": {"H": -0.026, "D": -0.018}, "reaction_energy": {"H": -0.107, "D": -0.075}}}, "rates": {"about": "Estimates as (kT/h) exp(−barrier/kT), with any zero-point term above, and with no entropy or tunnelling. They are for atoms that already lie as at that end, so the supply of a reactant isn't in them. A barrier under 0.15 eV has none, nor has a path with no top between its ends, or an end that is held or that lies over a dip. The isotope ratio is from the harmonic partition functions of the modes above. An error of 0.1 eV is a factor of 18 at 125 °C, and of 6 at 400 °C.", "forward at 125 °C": {"log10_per_second": {"HSE06": 7.8, "HISS": 6.4, "r²SCAN": 9.2}, "spread_in_decades": 2.8, "rate_over_that_with_D_for_every_moving_H": 3.4}, "forward at 400 °C": {"log10_per_second": {"HSE06": 10.1, "HISS": 9.3, "r²SCAN": 10.9}, "spread_in_decades": 1.6, "rate_over_that_with_D_for_every_moving_H": 2.2}, "reverse at 125 °C": {"log10_per_second": {"HSE06": 10.6, "HISS": 9.8}, "spread_in_decades": 0.8, "rate_over_that_with_D_for_every_moving_H": 1.8}, "reverse at 400 °C": {"log10_per_second": {"HSE06": 11.8, "HISS": 11.3}, "spread_in_decades": 0.5, "rate_over_that_with_D_for_every_moving_H": 1.7}}, "electrons_in_HSE06": {"gap of Si₀.₇₅Ge₀.₂₅, eV": 0.9, "start": {"iao_charges": {"H232": -0.13, "H233": 0.42, "Si2": 0.03, "O174": -0.72}}, "top": {"iao_charges": {"H232": -0.04, "H233": 0.25, "Si2": 0.13, "O174": -0.83}}, "end": {"iao_charges": {"H232": 0.14, "H233": 0.08, "Si2": 0.14, "O174": -0.91}, "localised orbitals over the valence edge of Si₀.₇₅Ge₀.₂₅": [{"eV": 1.07, "spin": "both", "filling": 0.0, "largest_shares": {"Si2": 0.16, "Si21": 0.05, "Si16": 0.04, "Si10": 0.03}}]}}, "ends_in_HSE06": {"start": [{"atom": "H232", "bonds_angstrom": {"Si2": 1.5}}, {"atom": "H233", "bonds_angstrom": {"O174": 0.984}}, {"atom": "Si2", "bonds_angstrom": {"H232": 1.5, "Si10": 2.341, "Si5": 2.349, "Ge24": 2.355}, "bond_angles_degrees": [105.5, 105.7, 106.2, 111.2, 113.0, 114.5]}, {"atom": "O174", "bonds_angstrom": {"H233": 0.984, "Si144": 1.745, "Si7": 1.861}, "bond_angles_degrees": [108.5, 109.5, 135.6]}], "end": [{"atom": "H232", "bonds_angstrom": {"H233": 0.797}}, {"atom": "H233", "bonds_angstrom": {"H232": 0.797, "Si2": 1.816}, "bond_angles_degrees": [83.4]}, {"atom": "Si2", "bonds_angstrom": {"H233": 1.816, "Si5": 2.352, "Si10": 2.355, "Ge24": 2.357}, "bond_angles_degrees": [89.5, 103.0, 107.8, 116.0, 116.4, 118.5]}, {"atom": "O174", "bonds_angstrom": {"Si144": 1.625, "Si7": 1.665}, "bond_angles_degrees": [142.7]}]}, "near_atoms_in_HSE06_angstrom": {"start": {"H233": [-0.59, 0.25, -0.31], "H232": [0.64, -0.74, -0.02], "O174": [-1.1, 1.09, -0.34], "Si2": [1.61, -0.75, 1.12], "Si144": [-0.16, 2.28, -1.2], "O217": [0.97, 1.38, -1.9], "Si7": [-2.33, 1.12, 1.06], "O173": [-0.99, -2.63, -0.1], "Ge24": [0.31, -0.78, 3.08], "O185": [2.44, -0.79, -2.05], "Si10": [2.88, 1.2, 0.89], "Si153": [2.5, 0.81, -2.01], "O200": [0.48, 3.24, -0.11], "Si18": [-1.05, 1.16, 3.01], "O218": [0.98, -2.86, -1.9], "Si3": [-2.19, -2.69, 1.04], "O198": [3.36, 1.27, -0.71], "Si1": [-3.63, -0.84, 0.81], "Si135": [-0.18, -3.63, -1.09], "O169": [-1.2, 3.04, -2.14], "Si145": [2.51, -2.39, -2.0], "Si5": [2.85, -2.74, 0.9], "O231": [3.36, -2.83, -0.68], "Si9": [-3.62, 3.04, 0.85]}, "top, those over 0.1 Å from the start": {"H233": [0.0, 0.0, 0.0], "H232": [0.52, -0.72, -0.04], "O174": [-0.96, 1.07, -0.21], "Si2": [1.64, -0.7, 1.2], "Si7": [-2.22, 1.12, 0.97]}, "end, those over 0.1 Å from the start": {"H233": [0.66, -0.45, -0.12], "H232": [0.32, -1.13, 0.1], "O174": [-1.15, 1.22, -0.31], "Si2": [1.75, -0.77, 1.3], "Si7": [-2.25, 1.16, 0.94]}}, "other_routes_in_r²SCAN": ["Its top lies 0.11 eV under the given one's, and in it Si2–H232 doesn't change as named.", "Its top lies 0.06 eV over the given one's.", "Its top lies 0.17 eV over the given one's."], "run_times": ["r²SCAN relaxation in our DFT code (231 atoms): 51 s on 16 vCPUs (AMD EPYC).", "r²SCAN single point with a search for lower states in our DFT code, 5 runs (230 to 232 atoms): 134 to 292 s each on 16 vCPUs (AMD EPYC, Intel Xeon).", "sketches of the reaction's routes from a model of springs: 6 s on 2 vCPUs (AMD EPYC).", "searches for saddles and their ends with a learned potential, and not DFT (232 atoms): 46 s on one shared H100.", "r²SCAN single point in our DFT code, 4 runs (232 atoms): 45 to 77 s each on 16 vCPUs (AMD EPYC, Intel Xeon).", "r²SCAN relaxation of a reaction's end in our DFT code, 9 runs (230 to 232 atoms): 69 to 175 s each on 16 vCPUs (AMD EPYC, Intel Xeon).", "r²SCAN elastic band in our DFT code, 4 runs (232 atoms): 1,106 to 2,299 s each on 16 vCPUs (Intel Xeon).", "HSE06 relaxation in our DFT code (231 atoms): 279 s on 16 vCPUs (AMD EPYC).", "HSE06 single point with a search for lower states in our DFT code, 2 runs (230 to 231 atoms): 30 to 31 s each on one H200.", "HSE06 relaxation of a reaction's end in our DFT code, 2 runs (232 atoms): 234 to 865 s each on 16 vCPUs (AMD EPYC, Intel Xeon).", "HSE06 elastic band in our DFT code (232 atoms): 1,688 s on 32 vCPUs (Intel Xeon).", "HSE06 single point with a search for lower states in our DFT code, 3 runs (232 atoms): 813 to 1,070 s each on 32 vCPUs (AMD EPYC 9755, Intel Xeon).", "HSE06 relaxation of a reaction's end in our DFT code (230 atoms): 18 s on one H200.", "HISS single point with a search for lower states in our DFT code, 3 runs (232 atoms): 602 to 916 s each on 32 vCPUs (AMD EPYC, AMD EPYC 9755, Intel Xeon).", "HISS single point with a search for lower states in our DFT code, 2 runs (230 to 231 atoms): 48 to 51 s each on one H200.", "r²SCAN displacements of hydrogen in our DFT code, 3 runs (232 atoms): 293 to 1,908 s each on 16 vCPUs (AMD EPYC, Intel Xeon)."]}